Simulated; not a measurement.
{"formula": "CoRh3", "space_group": "P6_3/mmc", "property": "optical response and colour of a metal", "method": {"name": "r²SCAN", "program": "dft", "known_error": "In our tests on 21 metals, its reflectance near 633 nm missed the measured one by 4 percentage points in the median, but by 19 to 28 in copper, TiN and AuAl₂, and in an earlier test by 38 in VN."}, "notes": ["The spectrum is that of independent particles, without local fields or spin–orbit coupling. The free electrons' damping isn't calculated, but taken as 0.1 eV. The transitions between bands are smeared by 0.1 eV, and their lifetimes, which would smooth peaks and dips, are left out.", "A reflectance is a flat surface's at normal incidence, and the colour is that of its mirror reflection in daylight. They and ε are means over polarisations. The film is free-standing and has that mean ε, and the sunlight is AM1.5G. The sphere is far smaller than the wavelength, and a value for a range is a mean over photon energy.", "These are the figures of the magnetic order that is given, and can change much with that order. The plasma energy and colour can be far off if the moments are false.", "The lowest plasmon is taken as the first energy at which ε₁ rises through zero with an ε₂ under 2, or under 5 if that zero is sharp. The strongest peak of energy loss can lie far higher. Over 8 eV ε₁ often grazes zero, so the plasmon can be many eV wide, and another zero could have counted. Its energy hasn't been tested against measurement.", "The remaining notes are on the crystal's structure and ground state.", "r²SCAN puts the magnetic metals Cr, Fe and Co too low in energy beside many of their compounds, so one that has been made can seem unstable, most of all where that element is among its competing phases.", "r²SCAN can give a metal moments that are too large, or that the real one lacks, and can choose the wrong order."], "structure": {"cell": {"a": 5.334, "c": 4.294}, "sites": [["Co", "2c", "1/3", "2/3", 0.25], ["Rh", "6h", 0.8314, 0.6628, 0.25]], "relaxed_in": "r²SCAN", "starting_structure": "a calculated one from the Alexandria database"}, "values": {"unscreened_plasma_energy_of_free_electrons_eV": 5.64, "least_unscreened_plasma_energy_over_polarisations_eV": 5.29, "polarisation_of_plasmon_and_onset": "none, as they are those of the mean ε", "lowest_plasmon_eV": 9.05, "interband_onset_eV": null, "reflectance_percent": {"450 nm": 71, "550 nm": 72, "633 nm": 75, "650 nm": 75}, "permittivity_at_633_nm": {"ε1": -24, "ε2": 37}, "interband_ε2": {"0.5 eV": 131, "0.75 eV": 98, "1 eV": 68, "1.25 eV": 61, "1.5 eV": 55, "2 eV": 35, "3 eV": 19, "5 eV": 5.7}, "plasmonic_quality_−ε1/ε2_at_633_nm": 0.64, "colour_CIELAB": {"L*": 88, "a*": 2, "b*": 1, "C*": 2}, "sunlight_absorbed_by_an_opaque_piece_percent": 26, "daylight_through_a_10_nm_film_percent": 11, "width_of_hyperbolic_range_eV": 0.0, "absorption_of_a_small_sphere_in_water_um2_per_um3": {"400 to 700 nm": 8.0, "700 to 1350 nm": 2.3}, "mean_interband_ε2_from_800_to_2500_nm": 77}, "ground_state": {"method": "r²SCAN", "program": "dft", "energy_above_hull_meV_per_atom": 16, "magnetic_order": "ferromagnetic"}, "notes_on_the_results": {"notes": ["The free electrons' plasma energy is 5.64 eV (5.8 across c and 5.3 along c). With the transitions between bands, the lowest plasmon lies at 9.05 eV, where the mean ε₁ rises through zero and ε₂, with the free electrons' part, is 1.4.", "The mean ε₂ of the transitions between bands is already over 1 at 0.3 eV, the lowest energy that is looked at, so no onset is given. A clear window, in which it stays under 1 just above the plasmon, is looked for only where the plasmon lies under 5 eV.", "The absorption of a small sphere of it in water has no strong, clear peak between 0.5 and 5 eV, but rises to 74 μm² per μm³ by 5 eV. The sphere's plasmon needs ε₁ near −3.5 and a small ε₂."]}, "run_times": {"this_property": ["r²SCAN single point with independent-particle optics (8 atoms, 972 k-points, 149 bands, k·p interpolation between the k-points, spin-polarised): 8.1 min on 4 vCPUs (Intel Xeon)."]}}